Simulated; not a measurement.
{"formula": "NaAg2IrCl6", "space_group": "R-3", "property": "orbital make-up of the electronic states", "method": {"name": "r²SCAN, with Löwdin's projections of the states", "program": "our DFT code", "known_error": "In our tests on 61 crystals, our DFT code and VASP agreed within 0.05 eV on a centre and 1 point on a share nine times in ten, but another choice of orbitals often changes a share by 10 to 60% of itself, and typically moves a centre by 0.1 eV, or by 0.3 for an early metal's d and 0.7 for a metal's p."}, "notes": ["Our DFT code projects the states on free atoms' orbitals, made orthogonal by Löwdin's method, and our own script averages over energy, so counts and shares are approximate.", "A shell's centre is the mean energy of the middle 80% of its filled states, over all its element's atoms, and its marks are the means around their 10% and 90% points. Its count includes its share of the bonds, so a formally empty shell has one too.", "Energies are from the valence-band top, and states are counted down to −12 eV, or −17 for Cl 3p. A shell may have gaps between its marks, so its centre is a mean and needn't be a level. Weight in a distant band can pull a mark far out, and the centre too.", "The shares of the highest filled and the lowest empty state are means over any states that are degenerate with them. Those within 0.3 eV can differ, since a flatter band nearby can outweigh that state.", "The rest of the states lies in shells that aren't named, such as most elements' outer s, or in no orbital, as between the atoms. Most metals' empty p shells aren't projected on, so their neighbours' counts and shares take in part of that weight.", "These states are calculated without spin–orbit coupling, which would split Ir 5d.", "The remaining notes are on the crystal's structure and ground state.", "r²SCAN puts Cu's and Ag's filled d levels too high, so such a compound's gap is typically 1 to 2 eV too narrow, and can close."], "structure": {"cell": {"a": 6.692, "c": 17.795}, "sites": [["Na", "3a", 0, 0, 0], ["Ag", "6c", 0, 0, 0.2013], ["Ir", "3b", 0, 0, 0.5], ["Cl", "18f", 0.0239, 0.3001, 0.5756]], "relaxed_in": "r²SCAN", "starting_structure": "a calculated one from the Alexandria database"}, "values": {"filled_shells": {"Ag 4d": {"electrons_per_atom": 9.9, "centre_eV": -1.94, "lower_mark_eV": -3.5, "upper_mark_eV": -0.8}, "Ir 5d": {"electrons_per_atom": 7.4, "centre_eV": -2.28, "lower_mark_eV": -5.2, "upper_mark_eV": -0.2}, "Cl 3p": {"electrons_per_atom": 5.5, "centre_eV": -3.31, "lower_mark_eV": -5.2, "upper_mark_eV": -0.8}}, "shares_within_0.3_eV_of_the_valence_band_top_percent": {"Ir 5d": 51, "Cl 3p": 36, "Ag 4d": 11, "the rest": 2}, "shares_within_0.3_eV_of_the_conduction_band_bottom_percent": {"Ir 5d": 52, "Cl 3p": 36, "the rest": 11}, "shares_of_the_highest_filled_state_percent": {"Ir 5d": 52, "Cl 3p": 38, "Ag 4d": 9, "the rest": 1}, "shares_of_the_lowest_empty_state_percent": {"Ir 5d": 52, "Cl 3p": 31, "the rest": 16}}, "ground_state": {"method": "r²SCAN", "program": "our DFT code", "energy_above_hull_meV_per_atom": 22, "magnetic_order": "none"}, "run_times": {"this_property": ["Our DFT code, r²SCAN single point with density of states (10 atoms, 5×5×5 k-mesh, 10×10×10 k-mesh for the density of states): 16 s on 16 vCPUs (Intel Xeon)."]}}